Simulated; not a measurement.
{"formula": "CeEuO2Br2", "space_group": "P4mm", "property": "relaxed structure and formation energy", "method": {"name": "r²SCAN+rVV10", "program": "dft", "known_error": "On compounds with a large volume per atom in our tests, it missed measured formation enthalpies by 0.06 eV per atom and volumes by 1.7% on average. Its competing phases and elements may have used any of our builds. Put on one zero, their energies agreed within 0.13 meV per atom in nine of ten, but about one magnetic run in fifty ended in another state."}, "notes": ["A learned potential took the relaxation's first steps, and DFT finished it. No distortion of lower symmetry was looked for, except any that an order of spins or orbitals brings, so the crystal may be unstable against one.", "The hull is built from a list of measured and predicted phases of these elements, in the same method. Most of those were relaxed by a learned potential and then loosely by DFT, which in a few left the potential's cell as it was.", "A label such as Br1 counts that element's sites, in the structure's order.", "Our list of phases has no other structure of this formula, so none was compared.", "r²SCAN leaves the 4f electron of trivalent Ce at the Fermi level, which can make an insulator a metal. A partly filled 4f shell has several states in r²SCAN, and a calculation can end in one that is up to 0.1 eV per atom above the lowest. r²SCAN can make the volume of a compound of divalent Eu 5% too small. It also binds trivalent Eu too weakly, by about 0.6 eV for each Eu atom beyond its usual error, in our test against measurement.", "r²SCAN+rVV10 can give a metal moments that are too large, or that the real one lacks, and can choose the wrong order.", "The moment on Ce is the spin alone, without the orbital moment, which opposes the spin and is usually larger."], "caution": "Some of these results are doubtful; see the notes after them.", "structure": {"cell": {"a": 3.999, "c": 7.637}, "sites": [["Ce", "1a", 0, 0, 0], ["Eu", "1b", 0.5, 0.5, 0.3096], ["O", "2c", 0.5, 0, 0.1377], ["Br", "1a", 0, 0, 0.494], ["Br", "1b", 0.5, 0.5, 0.7885]], "relaxed_in": "r²SCAN+rVV10", "before_relaxation": {"source": "a calculated one, made by putting other elements into a structure from the Materials Project or the Crystallography Open Database and relaxing it with the learned potential PET-OMat", "space_group": "P4mm", "cell": {"a": 3.99, "c": 8.897}, "sites": [["Ce", "1a", 0, 0, 0], ["Eu", "1b", 0.5, 0.5, 0.2715], ["O", "2c", 0.5, 0, 0.1181], ["Br", "1a", 0, 0, 0.445], ["Br", "1b", 0.5, 0.5, 0.8049]]}}, "values": {"formation_energy_eV_per_atom": -3.093, "energy_above_hull_meV_per_atom": 0, "cohesive_energy_eV_per_atom": 5.66, "band_gap_eV": 0.0, "states_at_fermi_level_per_eV_per_atom": 1.45, "unenhanced_sommerfeld_coefficient_mJ_per_K2_per_mol_of_atoms": 3.41, "density_g_per_cm3": 6.58, "volume_Å3_per_atom": 20.36, "magnetic_order": "antiferromagnetic", "kind_of_order_is_decided_in_this_method": true, "net_moment_μB_per_formula_unit": 0.0, "dimensions_of_bonding": 3, "is_polar": true, "nearest_neighbours_Å": {"Ce–O": 2.26, "Eu–O": 2.39, "Eu–Br": 3.16, "Ce–Br": 3.26}, "neighbours": {"Ce": "4 O at 2.26 Å, 6 Br (4 at 3.26, 1 at 3.77 and 1 at 3.86 Å) and 4 Eu at 3.69 Å", "Eu": "4 O at 2.39 Å and 5 Br (4 at 3.16 and 1 at 3.66 Å) [1 more Br at 3.98 Å]", "O": "2 Ce at 2.26 Å and 2 Eu at 2.39 Å", "Br1": "4 Eu at 3.16 Å and 2 Ce at 3.77 and 3.86 Å", "Br2": "4 Ce at 3.26 Å and 1 Eu at 3.66 Å"}, "shortest_distances_of_other_pairs_Å": {"Ce–Ce": 4.0, "Eu–Eu": 4.0}, "lowest_mixture_of_other_formulas": [{"formula": "EuBr2", "space_group": "P4/n", "share_of_atoms": 0.5, "formation_energy_eV_per_atom": -2.329, "structure_is_from": "the Materials Project"}, {"formula": "CeO2", "space_group": "Fm-3m", "share_of_atoms": 0.5, "formation_energy_eV_per_atom": -3.771, "structure_is_from": "the Materials Project"}], "energy_above_that_mixture_meV_per_atom": -43}, "notes_on_the_results": {"notes": ["The states at the Fermi level are averaged over about 0.1 eV. Its bands overlap so little that this average may be what gives it most of them, so they and the Sommerfeld coefficient are only rough.", "Through its 4 O and 6 Br, Ce shares faces with 4 Ce and 4 Eu, edges with 4 Eu, and corners with 6 Ce. Through its 4 O and 5 Br, Eu shares faces with 4 Ce and 4 Eu, edges with 4 Ce, and corners with 4 Eu.", "The crystal's strongest bonds, judged by their lengths, formed layers before its relaxation, and now form a three-dimensional network. A bond that joins them, Eu–Br, has shortened from 4.75 to 3.66 Å.", "The formation energy is relative to fcc Ce, distorted bcc Eu (antiferromagnetic in r²SCAN+rVV10), O₂ molecules and solid Br₂.", "Its Eu has a moment of about 6 μB, which marks it as trivalent, or nearly so. The real trivalent ion has no moment in its ground state, since its orbital moment, which is left out here, cancels its spin. r²SCAN+rVV10 also puts its one empty majority-spin 4f level at or just above the Fermi level, which closes any real gap or makes it far too narrow.", "Any gap is under 0.05 eV, as the valence and conduction bands touch or nearly do. r²SCAN puts europium's filled 4f states too high, which often closes a gap. In that functional the crystal's electrons nearly fill whole bands, so the real one may well be a semiconductor."]}, "run_times": {"relaxation_and_ground_state": ["r²SCAN+rVV10 single point, 14 runs (spin-polarised): from 7 s (6 atoms, 64 k-points) to 24 s (12 atoms, 72 k-points, light settings) on 4 vCPUs, summing to 3.9 min.", "r²SCAN+rVV10 single point, 6 runs (spin-polarised, light settings): from 11 s (12 atoms, 64 k-points) to 45 s (24 atoms, 48 k-points) on 16 vCPUs (Intel Xeon), summing to 2.2 min.", "r²SCAN+rVV10 relaxation, 4 runs (spin-polarised): from 15 s (6 atoms, 294 k-points, 8 steps) to 85 s (12 atoms, 400 k-points, 2 steps) on 16 vCPUs (Intel Xeon), summing to 3.1 min.", "r²SCAN+rVV10 relaxation, 2 runs (6 atoms, spin-polarised, 2 steps): 24 s (294 k-points) and 33 s (810 k-points) on 4 vCPUs.", "r²SCAN+rVV10 single point, 3 runs (12 atoms, spin-polarised, light settings): from 11 min (72 k-points) to 34 min (64 k-points) on 4 vCPUs (Intel Xeon), summing to 59 min.", "r²SCAN+rVV10 single point with band energies (12 atoms, 400 k-points, bands at 267 k-points, spin-polarised): 2.4 min on 16 vCPUs (Intel Xeon).", "Together these used 6.3 vCPU-hours."]}}